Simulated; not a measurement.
{"formula": "Pm5Sm3N8", "space_group": "R-3m", "property": "refractive index and optical absorption", "method": {"name": "r²SCAN by independent particles, moved to HSE06's gap, without excitons, local fields, phonons or spin–orbit coupling", "program": "our DFT code", "known_error": "We have no test with 4f electrons held in the core, and in our tests on 54 other crystals with direct gaps over 1.2 eV, it missed the refractive index measured below the gap by 3% on average."}, "notes": ["The onsets share the error of HSE06's gap. In our tests on six semiconductors with 4f electrons in the core, HSE06's gap was narrower than the measured one, mostly an edge of absorption, by 0.35 eV on average and by up to 0.6.", "The remaining notes are on the crystal's structure and ground state.", "Pm and Sm are calculated as trivalent, with their 4f electrons held in the core, so those moments and levels are left out. Their PAW files are pslibrary's, regenerated with an added f projector that was set by agreement with VASP.", "Sm's empty 4f level may really lie below the conduction band, and narrow the gap."], "caution": "Some of these results are doubtful; see the notes after them.", "values": {"refractive_index_at_long_wavelengths": 3.68, "electronic_permittivity": 13.6, "refractive_index_at_589_nm": 2.72, "birefringence_at_long_wavelengths": 0.001, "birefringence_at_589_nm": 0.001, "abbe_number": null, "onset_of_direct_absorption_at_1_per_μm_eV": 0.71, "onset_above_band_gap_eV": 0.09, "onset_of_direct_absorption_at_10_per_μm_eV": 0.82, "direct_absorption_at_589_nm_per_μm": 24, "efficiency_of_an_ideal_solar_cell_0.5_μm_thick_by_direct_absorption_percent": 19.6}, "structure": {"cell": {"a": 7.191, "c": 17.614}, "sites": [["Pm", "3a", 0, 0, 0], ["Pm", "3b", 0, 0, 0.5], ["Pm", "9d", 0.5, 0, 0.5], ["Sm", "9e", 0.5, 0, 0], ["N", "6c", 0, 0, 0.2507], ["N", "18h", 0.1662, 0.8338, 0.5838]], "relaxed_in": "r²SCAN", "starting_structure": "a calculated one from the Alexandria database"}, "ground_state": {"method": "r²SCAN", "program": "our DFT code", "energy_above_hull_meV_per_atom": 1, "magnetic_order_without_4f_moments": "none"}, "notes_on_the_results": {"notes": ["Every transition is moved up by 0.46 eV, which makes the least direct gap 0.63 eV, as in HSE06. That is also its band gap.", "The transition across r²SCAN's least direct gap, at Γ, is forbidden or nearly so: its Kane energy 2|p|²/m is under 0.01 eV. The first transition at that point whose mean Kane energy is 1 eV or more lies 0.16 eV higher.", "Up to 8 eV, the mean ε₂, smoothed by 0.1 eV, has a peak of 11 at 1.0 eV.", "Light of 589 nm lies above the direct gap, so the index there is the real part of a complex one, which we haven't tested and which can change fast with the wavelength. The mean index doesn't rise from 656 nm to 486, where it is 2.80 and 2.60, so it has no Abbe number.", "Sunlight (AM1.5G) offers 61.4 mA/cm² above the band gap of 0.63 eV, of which a film 500 nm thick on a mirror, with no reflection at its front, absorbs 60.1. With only the radiative loss of a perfect absorber with that gap, a film's efficiency would be 19.6%. That is as uncertain as the absorption near the edge.", "The shift exceeds the gap that it corrects, so the strength of the absorption near the edge is uncertain. The 4f electrons of Pm and Sm are held in the core, so every transition from or to them is missing, and the real crystal can absorb light below these onsets.", "The remaining notes are on the crystal's structure and ground state.", "In r²SCAN, a gap as narrow as this crystal's is often half the real one, or less."]}, "run_times": {"this_property": ["Our DFT code, HSE06 single point (16 atoms, 4×4×4 k-mesh): 1.7 min on 16 vCPUs (Intel Xeon).", "Our DFT code, HSE06 single point with band energies (16 atoms, 4×4×4 k-mesh, bands at 3 k-points): 6.3 min on 16 vCPUs (Intel Xeon).", "Our DFT code, r²SCAN single point with independent-particle optics (16 atoms, 5×5×5 k-mesh, 158 bands, k·p interpolation between the k-points): 2.4 min on 4 vCPUs (Intel Xeon).", "Our DFT code, r²SCAN single point with independent-particle optics (16 atoms, 5×5×5 k-mesh, 1 k-point for the optics, 60 empty bands): 33 s on 4 vCPUs (Intel Xeon).", "Together these used 2.3 vCPU-hours."]}}